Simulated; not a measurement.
{"title": "Oxidant's insertion, on α-cristobalite SiO₂(101) with 4.9 single silanols per nm²: first Ru(EtCp)(dmpd) binds at O–H and loses dmpd as Hdmpd; and in this step O₃ adds across a C–C bond of the grafted group's EtCp", "sort": "oxidant's insertion", "process": "Steps of this sort occur in a co-reactant's half-cycle of atomic layer deposition. These molecules and this surface are one of many combinations that were calculated for comparison, and need not be a working process.", "equation": "O–Ru(EtCp)* + O₃ → O–Ru(EtCpO₃)*", "notation": "A star marks what is bound to the surface. The atoms before a grafted atom count the surface's hydrogens that its ligands have taken, and it may be bonded to more. EtCp is ethylcyclopentadienyl and dmpd is 2,4-dimethylpentadienyl.", "surface": "α-cristobalite SiO₂(101) with 4.9 single silanols per nm², carrying the product of O–H* + Ru(EtCp)(dmpd) → O–Ru(EtCp)* + Hdmpd. Its Ru atom is bonded to one O and one OH of the face's own", "molecules": ["Ru(EtCp)(dmpd), (2,4-dimethylpentadienyl)(ethylcyclopentadienyl)ruthenium (DER)", "O₃, ozone"], "method": {"slab": "The slab was cut from the bulk crystal, with two sheets of tetrahedra. Its lowest layers are held at the bulk's places, and their cut bonds are capped with H. Its top was annealed with the learned potential PET-MAD-S 1.6, and r²SCAN+rVV10 then chose among several forms. The cell has r²SCAN+rVV10's own lattice constants. For this record DFT relaxed all but the 40 held atoms of the slab's 128 (RuSi₃₂C₇H₂₄O₆₄), in a periodic cell of 12.86 by 12.86 Å at 99° (1.63 nm²) that is 27.5 Å high.", "dft": "Plane-wave PAW DFT in our DFT code, with a cutoff of 540 eV (around which the plane waves fade out), the Γ point alone, Gaussian smearing of 0.01 eV and a dipole correction. Each gas is one molecule in a box, at the same cutoff. Structures were converged on r²SCAN+rVV10's own forces, to 0.03 eV/Å unless a doubt says otherwise, by our optimiser, in which a learned potential only chooses the next point. Each energy is then a single point with a search for lower electronic states, magnetic ones included. The values in HSE06-D3(BJ), rev-vdW-DF2 and RPBE are such single points on r²SCAN+rVV10's structures, and not those methods' own minima or saddles. RPBE has no dispersion term, so can put a state that dispersion binds, as it does a large adsorbed molecule, far too high.", "search": "Paths were searched with the potential PET-MAD (PET-MAD-S 1.6, learned from r²SCAN without spin), with D3(BJ) added. From 5 choices of reacting atoms it relaxed 266 poses with the bonds half made, tried to climb from 33 of them to saddles, and drove the bonds from 20 other starts, and found 20 paths, repeats included. A second learned potential made 156 further searches for saddles and relaxed 200 poses of the adsorbed gas. The path that is given began as the second potential's proposal. 10 of the lowest paths were then tried in DFT. The record gives one that runs downhill from the gas if there is one, and otherwise the lowest, preferring those without side reactions. Each saddle has a negative curvature in DFT, and was followed down on both sides. A lower path, or another reaction altogether, may exist. Any barrier between the gas and the path's start wasn't searched for in DFT.", "zero_point_terms": "They are harmonic, from the vibrations of 11 atoms at and around the reacting bonds, with all the others held. Each is for r²SCAN+rVV10's own states, and needn't suit a method whose value is between others.", "warnings": "The optimiser's points go through the program's interface for dynamics, which can warn of a trajectory's energy whenever the search jumps to an unrelated structure. A real change of electronic state at a given structure shows against its single point, and is then listed as a doubt."}, "known_errors": ["This sort of step hasn't been checked against measurements. Where 17 of our saddles' energies from the gas were set against experiments, mostly for small molecules on silicon and metals, r²SCAN+rVV10 was off by 0.38 eV on average (70% of their mean size), and too low in 16. On the same structures the error was 0.30 eV (55%) in rev-vdW-DF2, 0.28 eV (51%) in RPBE.", "In 97 random steps of this kind, searched with one potential, a second search with twice the tries found a path more than 0.1 eV lower, or one with no barrier, in 16, where barriers averaged 0.9 eV. Three slower ones hadn't ended, and neither search can find a mechanism that wasn't among its routes.", "On our structures, mostly of non-metals, VASP's single points repeated 133 of r²SCAN+rVV10's barriers to 0.008 eV on average (1% of their mean size), and 159 reaction energies to 0.012 eV (1%). A finer k-mesh moved such values by under 0.01 eV on average (under 1%), and by 0.17 eV at most.", "Energies are electronic ones, extrapolated to no smearing, with no zero-point, thermal or entropy terms and no spin–orbit coupling. They hold for this slab and coverage, and the slab's size wasn't varied for this case."], "doubts": ["Ozone is partly a diradical, which one determinant describes poorly, so its barriers are less sure than the others'.", "Some of these results are doubtful; see the notes after them."], "reacting_bonds": {"site_and_mechanism": "across two of the ring's carbons", "bonds_to_form": ["C113–O129", "C119–O131"], "bonds_free_to_break_or_stay": ["Ru112–C113", "Ru112–C119"]}, "outcome": "Two saddles were found on the path.", "values": [{"quantity": "barrier", "definition": "The energy of saddle 1 less that of the path's start. It's the path's largest rise from a minimum to a later saddle. In RPBE, another of the path's saddles or minima gives a larger value, which is the one given.", "eV": {"r²SCAN+rVV10": 0.77, "HSE06-D3(BJ)": 0.88, "rev-vdW-DF2": 0.83, "RPBE": 0.98}, "agreement": "The slab's 3 methods with dispersion span 0.11 eV, or 14% of r²SCAN+rVV10's value.", "zero_point_term_to_add_eV": {"r²SCAN+rVV10": -0.03}}, {"quantity": "saddle's energy from the gas", "definition": "The energy of saddle 1 less that of the reactants apart. It's negative where the saddle lies below the gas's level. In RPBE, another of the path's saddles or minima gives a larger value, which is the one given.", "eV": {"r²SCAN+rVV10": -0.51, "HSE06-D3(BJ)": -0.15, "rev-vdW-DF2": -0.21, "RPBE": 0.45}, "agreement": "The slab's 3 methods with dispersion agree on the sign, and span 0.36 eV, or 71% of r²SCAN+rVV10's value. RPBE, without dispersion, has the opposite sign to r²SCAN+rVV10.", "zero_point_term_to_add_eV": {"r²SCAN+rVV10": 0.03}}, {"quantity": "reverse barrier", "definition": "The energy of saddle 1 less that of the path's end. It's the largest such rise on the way back from the path's end. In RPBE, another of the path's saddles or minima gives a larger value, which is the one given.", "eV": {"r²SCAN+rVV10": 0.9, "HSE06-D3(BJ)": 1.28, "rev-vdW-DF2": 0.62, "RPBE": 0.59}, "agreement": "The slab's 3 methods with dispersion span 0.66 eV, or 73% of r²SCAN+rVV10's value.", "zero_point_term_to_add_eV": {"r²SCAN+rVV10": -0.11}}, {"quantity": "adsorption energy, with the surface already a radical", "definition": "The energy of the path's start less that of the reactants apart. In that state the surface already has unpaired spins, so the gas isn't merely adsorbed. Only places near the reacting sites were searched.", "eV": {"r²SCAN+rVV10": -1.29, "HSE06-D3(BJ)": -1.03, "rev-vdW-DF2": -1.04, "RPBE": -0.53}, "agreement": "The slab's 3 methods with dispersion agree on the sign, and span 0.26 eV, or 20% of r²SCAN+rVV10's value. RPBE, without dispersion, has the same sign as r²SCAN+rVV10.", "zero_point_term_to_add_eV": {"r²SCAN+rVV10": 0.06}}, {"quantity": "reaction energy", "definition": "The energy of the path's end less that of the reactants apart. It's negative where the step releases energy. The product is the minimum in which this path ends, and may not be the lowest.", "eV": {"r²SCAN+rVV10": -1.41, "HSE06-D3(BJ)": -1.43, "rev-vdW-DF2": -0.83, "RPBE": -0.14}, "agreement": "The slab's 3 methods with dispersion agree on the sign, and span 0.60 eV, or 43% of r²SCAN+rVV10's value. RPBE, without dispersion, has the same sign as r²SCAN+rVV10.", "zero_point_term_to_add_eV": {"r²SCAN+rVV10": 0.14}}], "rate_constants": {"about": "log₁₀ of rates in s⁻¹ over one saddle at one site, by harmonic transition-state theory. Each takes its method's energies, and r²SCAN+rVV10's quantum vibrations of the atoms that the zero-point terms cover, with those under 50 cm⁻¹ raised to that. The spread is that of the methods with dispersion. It isn't the whole error, since tunnelling, other paths, anharmonic motion and the other atoms' entropy are left out. None is given where a barrier is too low for the theory, or from a molecule that the method binds by under 3kT. They haven't been checked against measurements, and aren't rates of growth or etching.", "tables": [{"of": "From the gas over saddle 1. It's for a free site and an ideal gas at 1 Torr, and holds while adsorbed molecules mostly desorb again. None is given where they would mostly fill the site. In RPBE another saddle or minimum gives a larger rise, so there the step is probably slower.", "rates": [{"celsius": 200, "log10_per_second": {"r²SCAN+rVV10": null, "HSE06-D3(BJ)": 2.7, "rev-vdW-DF2": 3.4, "RPBE": -3.1}}, {"celsius": 300, "log10_per_second": {"r²SCAN+rVV10": null, "HSE06-D3(BJ)": 2.6, "rev-vdW-DF2": 3.2, "RPBE": -2.2}}, {"celsius": 400, "log10_per_second": {"r²SCAN+rVV10": null, "HSE06-D3(BJ)": 2.6, "rev-vdW-DF2": 3.0, "RPBE": -1.5}}]}, {"of": "From the path's start over saddle 1. The molecule can desorb instead, so this doesn't rank gases by how readily they react. In RPBE another saddle or minimum gives a larger rise, so there the step is probably slower.", "rates": [{"celsius": 100, "log10_per_second": {"r²SCAN+rVV10": 2.9, "HSE06-D3(BJ)": 1.4, "rev-vdW-DF2": 2.1, "RPBE": 0.7}, "spread_in_decades": 1.5}, {"celsius": 200, "log10_per_second": {"r²SCAN+rVV10": 5.1, "HSE06-D3(BJ)": 3.9, "rev-vdW-DF2": 4.4, "RPBE": 3.4}, "spread_in_decades": 1.2}, {"celsius": 300, "log10_per_second": {"r²SCAN+rVV10": 6.5, "HSE06-D3(BJ)": 5.5, "rev-vdW-DF2": 6.0, "RPBE": 5.1}, "spread_in_decades": 1.0}, {"celsius": 400, "log10_per_second": {"r²SCAN+rVV10": 7.5, "HSE06-D3(BJ)": 6.7, "rev-vdW-DF2": 7.0, "RPBE": 6.3}, "spread_in_decades": 0.8}]}, {"of": "Backwards from the path's end over saddle 1. In RPBE another saddle or minimum gives a larger rise, so there the step is probably slower.", "rates": [{"celsius": 100, "log10_per_second": {"r²SCAN+rVV10": 3.0, "HSE06-D3(BJ)": -2.3, "rev-vdW-DF2": 6.6, "RPBE": 7.8}, "spread_in_decades": 8.9}, {"celsius": 200, "log10_per_second": {"r²SCAN+rVV10": 5.4, "HSE06-D3(BJ)": 1.3, "rev-vdW-DF2": 8.3, "RPBE": 9.2}, "spread_in_decades": 7.0}, {"celsius": 300, "log10_per_second": {"r²SCAN+rVV10": 7.0, "HSE06-D3(BJ)": 3.6, "rev-vdW-DF2": 9.4, "RPBE": 10.1}, "spread_in_decades": 5.8}, {"celsius": 400, "log10_per_second": {"r²SCAN+rVV10": 8.2, "HSE06-D3(BJ)": 5.3, "rev-vdW-DF2": 10.2, "RPBE": 10.8}, "spread_in_decades": 4.9}]}]}, "notes": ["A separate search over sites and conformers found no product of this equation alone that lies more than 0.05 eV below this path's.", "HSE06-D3(BJ)'s values are less sure, since the program warned of saddle 2 (dispersion reference change).", "rev-vdW-DF2's values are less sure, since the program warned of saddle 1 (changed spin).", "RPBE's values are less sure, since the program warned of saddle 1 (changed spin)."], "states": {"about": "All of these are r²SCAN+rVV10's, unless a key names another method. An atom's number is its place in the cell, and a bonded neighbour is any atom within about 1.3 times the sum of the covalent radii, which at a saddle can be a mere contact. Energies count from the surface before the step, with any arriving gas far away. An imaginary wavenumber is from DFT's curvature along a direction that the optimiser's model gave, so its size is a lower limit. Stiff vibrations are the harmonic ones above 1300 cm⁻¹, of the atoms around the reacting bonds alone. Atoms' moments are Hirshfeld's. A slab's gap and edges are those of the whole thin slab at its k-points, surface states and underside included, so they aren't the material's own. Where a molecule has no bound empty level, its LUMO is a state of its box. The dipole is the whole cell's, and is positive where its positive end is on top.", "in_order": [{"state": "the surface before the step", "is": "a minimum", "lengths_Å": {"Ru112–C113": 2.08, "Ru112–C119": 2.08}, "stiff_vibrations_per_cm": [1336, 1383, 1418, 3200, 3207, 3221], "bonded_neighbours_Å": {"Ru112": "O98 2.06, O104 2.31, C113 2.08, C114 2.08, C119 2.08, C117 2.09, C118 2.14", "C113": "H120 1.08, C114 1.43, C119 1.44, Ru112 2.08", "C119": "H128 1.08, C118 1.43, C113 1.44, Ru112 2.08"}, "bader_charges_e": {"Ru112": 0.84, "C113": -0.1, "C119": -0.08}, "gap_eV": {"r²SCAN+rVV10": 2.34, "HSE06-D3(BJ)": 3.7}, "band_edges_from_the_vacuum_eV": {"r²SCAN+rVV10": {"highest_filled": -4.59, "lowest_empty": -2.26}, "HSE06-D3(BJ)": {"highest_filled": -5.4, "lowest_empty": -1.7}}, "dipole_e_Å": 0.34}, {"state": "the arriving gas", "is": "a molecule of O₃", "bonded_neighbours_Å": {"O129": "O130 1.27", "O131": "O130 1.27"}, "bader_charges_e": {"O129": -0.1, "O131": -0.1}, "moments_muB": {"molecule": 0.0, "O129": 0.34, "O131": -0.34}, "homo_lumo_gap_eV": {"r²SCAN+rVV10": 2.37, "HSE06-D3(BJ)": 4.42}}, {"state": "the path's start", "is": "a minimum", "energy_eV": -1.29, "lengths_Å": {"C113–O129": 5.27, "C119–O131": 4.16, "Ru112–C113": 2.12, "Ru112–C119": 2.16}, "stiff_vibrations_per_cm": [1351, 1395, 1430, 3184, 3214, 3240], "bonded_neighbours_Å": {"Ru112": "O98 1.90, O104 2.23, C114 2.11, C113 2.12, C117 2.14, C119 2.16, C118 2.21", "C113": "H120 1.08, C119 1.43, C114 1.44, Ru112 2.12", "C119": "H128 1.08, C118 1.42, C113 1.43, Ru112 2.16", "O129": "O130 1.36", "O131": "O130 1.32"}, "bader_charges_e": {"Ru112": 1.12, "C113": -0.09, "C119": -0.07, "O129": -0.48, "O131": -0.39, "sum over the atoms from the gas": -0.81}, "moments_muB": {"cell": 0.0, "Ru112": -0.77, "O130": 0.39, "O131": 0.33, "O129": 0.25}, "gap_eV": {"r²SCAN+rVV10": 0.16, "HSE06-D3(BJ)": 1.76}, "dipole_e_Å": 0.51}, {"state": "saddle 1", "is": "a saddle", "energy_eV": -0.51, "lengths_Å": {"C113–O129": 2.75, "C119–O131": 2.13, "Ru112–C113": 2.12, "Ru112–C119": 2.35}, "angles_deg": {"Ru112–C113–O129": 164, "Ru112–C119–O131": 159}, "imaginary_wavenumber_per_cm": 136, "stiff_vibrations_per_cm": [1343, 1380, 1427, 3220, 3232, 3267], "bonded_neighbours_Å": {"Ru112": "O98 1.97, O104 2.32, C114 2.10, C113 2.12, C117 2.13, C118 2.22, C119 2.35", "C113": "H120 1.08, C119 1.43, C114 1.44, Ru112 2.12", "C119": "H128 1.08, C118 1.43, C113 1.43, Ru112 2.35", "O129": "O130 1.30", "O131": "O130 1.39"}, "bader_charges_e": {"Ru112": 0.97, "C113": -0.07, "C119": 0.07, "O129": -0.28, "O131": -0.43, "sum over the atoms from the gas": -0.65}, "moments_muB": {"cell": -2.0, "Ru112": -1.04, "O129": -0.46, "O130": -0.34, "O98": -0.11}, "gap_eV": {"r²SCAN+rVV10": 0.87, "HSE06-D3(BJ)": 2.09}, "dipole_e_Å": 0.06}, {"state": "intermediate 1", "is": "a minimum", "energy_eV": -1.0, "lengths_Å": {"C113–O129": 3.98, "C119–O131": 1.43, "Ru112–C113": 2.09, "Ru112–C119": 2.58}}, {"state": "saddle 2", "is": "a saddle", "energy_eV": -0.65, "lengths_Å": {"C113–O129": 2.08, "C119–O131": 1.45, "Ru112–C113": 2.31, "Ru112–C119": 2.63}, "angles_deg": {"Ru112–C113–O129": 165, "Ru112–C119–O131": 164}, "imaginary_wavenumber_per_cm": 458, "stiff_vibrations_per_cm": [1317, 1324, 1393, 3115, 3191, 3222], "bonded_neighbours_Å": {"Ru112": "O98 2.00, O104 2.36, C114 2.10, C117 2.12, C118 2.15, C113 2.31", "C113": "H120 1.08, C114 1.44, C119 1.52, Ru112 2.31", "C119": "H128 1.09, O131 1.45, C118 1.51, C113 1.52", "O129": "O130 1.34", "O131": "C119 1.45, O130 1.47"}, "bader_charges_e": {"Ru112": 0.97, "C113": 0.0, "C119": 0.48, "O129": -0.37, "O131": -0.52, "sum over the atoms from the gas": -0.91}, "moments_muB": {"cell": -2.0, "Ru112": -1.54, "O129": -0.18, "O130": -0.12}, "gap_eV": {"r²SCAN+rVV10": 0.73, "HSE06-D3(BJ)": 1.58}, "dipole_e_Å": 0.08}, {"state": "the path's end", "is": "a minimum", "energy_eV": -1.41, "lengths_Å": {"C113–O129": 1.45, "C119–O131": 1.44, "Ru112–C113": 2.78, "Ru112–C119": 2.82}, "stiff_vibrations_per_cm": [1308, 1327, 1346, 3106, 3123, 3168], "bonded_neighbours_Å": {"Ru112": "O98 2.03, C117 2.07, C114 2.10, C118 2.14", "C113": "H120 1.09, O129 1.45, C114 1.51, C119 1.56", "C119": "H128 1.09, O131 1.44, C118 1.51, C113 1.56", "O129": "C113 1.45, O130 1.45", "O131": "O130 1.44, C119 1.44"}, "bader_charges_e": {"Ru112": 0.94, "C113": 0.44, "C119": 0.47, "O129": -0.56, "O131": -0.52, "sum over the atoms from the gas": -1.13}, "moments_muB": {"cell": -2.0, "Ru112": -1.81}, "gap_eV": {"r²SCAN+rVV10": 1.47, "HSE06-D3(BJ)": 3.01}, "dipole_e_Å": 0.07}]}, "structures": {"about": "Positions in Å of the reacting groups and the atoms that hold them, with the vacuum along +z. The slab is periodic in its plane, so two bonded atoms may be printed a cell apart. The minima and saddles are r²SCAN+rVV10's.", "the path's start": "O98 1.60 11.32 13.73; O104 4.72 11.42 14.09; Ru112 2.84 10.65 15.01; C113 1.67 9.14 15.94; C114 1.69 10.33 16.74; C117 3.08 10.54 17.13; C118 3.86 9.49 16.58; C119 3.01 8.65 15.81; H120 0.80 8.70 15.47; H128 3.33 7.81 15.22; O129 -3.04 6.86 15.34; O130 -2.00 7.70 15.60; O131 -0.85 7.09 15.83", "saddle 1": "O98 1.55 11.54 13.59; O104 4.60 11.43 14.15; Ru112 2.60 10.59 14.97; C113 1.02 9.23 15.36; C114 1.11 10.22 16.40; C117 2.41 10.04 17.01; C118 3.05 8.94 16.37; C119 2.13 8.34 15.45; H120 0.20 9.12 14.67; H128 2.43 7.64 14.68; O129 -0.86 7.63 16.59; O130 0.21 7.14 17.14; O131 1.11 6.63 16.22", "saddle 2": "O98 1.49 11.51 13.65; O104 4.63 11.45 14.17; Ru112 2.61 10.62 15.06; C113 1.20 8.82 15.44; C114 1.19 9.87 16.41; C117 2.49 9.89 17.05; C118 3.33 9.02 16.30; C119 2.49 8.03 15.53; H120 0.51 8.77 14.60; H128 2.92 7.77 14.57; O129 0.16 7.24 16.28; O130 1.18 6.89 17.07; O131 2.33 6.74 16.17", "the path's end": "O98 1.43 11.54 13.69; O104 4.66 11.42 14.15; Ru112 2.57 10.70 15.14; C113 1.00 8.45 15.63; C114 1.09 9.79 16.33; C117 2.36 9.86 17.03; C118 3.24 9.03 16.29; C119 2.46 7.92 15.62; H120 0.52 8.49 14.65; H128 2.85 7.61 14.66; O129 0.27 7.42 16.34; O130 1.28 6.94 17.27; O131 2.38 6.70 16.38"}, "notes_on_the_results": {"doubts": ["In the path's start the surface's own atoms have moments of 1.1 μB in all, where they had almost none. So an electron has already passed, or a bond has opened, and any value that counts from that state isn't from the unreacted gas.", "The total spin changes between the path's start and saddle 1. The crossing between the spin states wasn't calculated, and may lie higher or slow the step.", "The program warned of the electronic state or energy of the path's start (cancelled moments).", "The program warned of the electronic state or energy of saddle 1 (changed spin)."]}, "run_times": ["search for the lowest product with the learned potential PET-MAD and D3(BJ), 2 runs (131 to 147 atoms): 507 to 934 s each on 16 vCPUs (AMD EPYC, Intel Xeon).", "first guesses at the step's saddles with the learned potential PET-MAD and D3(BJ), 2 runs (131 to 147 atoms): 293 to 597 s each on 16 vCPUs (Intel Xeon).", "relaxations with a learned potential, and not DFT, 3 runs (128 to 131 atoms): 25 to 44 s each on one shared H100.", "checks of the proposed structures with the learned potential PET-MAD and D3(BJ), 3 runs (131 to 147 atoms): 46 to 714 s each on 8 vCPUs (AMD EPYC).", "r²SCAN+rVV10 relaxation in our DFT code, with the learned potential PET-MAD choosing the steps, 23 runs (112 to 131 atoms): 32 to 3,702 s each on 16 vCPUs (AMD EPYC, AMD EPYC 9755, Intel Xeon).", "r²SCAN+rVV10 single point in our DFT code, with a search for lower electronic states, 30 runs (112 to 131 atoms): 43 to 988 s each on 16 vCPUs (AMD EPYC, AMD EPYC 9755, Intel Xeon).", "r²SCAN+rVV10 relaxation of a molecule in our DFT code, with the learned potential PET-MAD choosing the steps (35 atoms): 99 s on 16 vCPUs (Intel Xeon).", "r²SCAN+rVV10 single point of a molecule in our DFT code, with a search for lower electronic states (35 atoms): 72 s on 16 vCPUs (AMD EPYC).", "search for the step's paths with the learned potential PET-MAD and D3(BJ) (131 atoms): 4,649 s on 16 vCPUs (AMD EPYC).", "searches for saddles and their ends with a learned potential, and not DFT, 3 runs (131 atoms): 24 to 103 s each on one shared H100.", "turning groups about their bonds, with no energies: 3 s on 4 vCPUs (AMD EPYC).", "r²SCAN+rVV10 relaxation of a molecule in our DFT code, with the learned potential PET-MAD choosing the steps, 2 runs (3 atoms): 18 to 55 s each on 8 vCPUs (AMD EPYC).", "r²SCAN+rVV10 single point of a molecule in our DFT code, with a search for lower electronic states, 2 runs (3 atoms): 31 to 55 s each on 8 vCPUs (AMD EPYC).", "r²SCAN+rVV10 search for saddles and their ends in our DFT code, with the learned potential PET-MAD choosing the steps, 2 runs (131 atoms): 13,963 to 21,440 s each on 16 vCPUs (AMD EPYC, Intel Xeon).", "rev-vdW-DF2 single point of a molecule in our DFT code, with a search for lower electronic states (3 atoms): 19 s on 8 vCPUs (AMD EPYC).", "RPBE single point of a molecule in our DFT code, with a search for lower electronic states (3 atoms): 10 s on 8 vCPUs (AMD EPYC).", "HSE06-D3(BJ) single point of a molecule in our DFT code, with a search for lower electronic states (3 atoms): 12 s on 8 vCPUs (AMD EPYC).", "rev-vdW-DF2 single point in our DFT code, with a search for lower electronic states (128 atoms): 64 s on 16 vCPUs (AMD EPYC).", "RPBE single point in our DFT code, with a search for lower electronic states (128 atoms): 54 s on 16 vCPUs (AMD EPYC).", "HSE06-D3(BJ) single point in our DFT code, with a search for lower electronic states (128 atoms): 17 s on one H200.", "rev-vdW-DF2 single points on 4 structures in our DFT code, with a search for lower electronic states (131 atoms): 763 s on 16 vCPUs (AMD EPYC).", "RPBE single points on 4 structures in our DFT code, with a search for lower electronic states (131 atoms): 327 s on 16 vCPUs (AMD EPYC).", "HSE06-D3(BJ) single points on 4 structures in our DFT code, with a search for lower electronic states (131 atoms): 83 s on one H100.", "r²SCAN+rVV10 force constants by finite differences in our DFT code, 5 runs (128 to 131 atoms): 1,318 to 2,516 s each on 16 vCPUs (AMD EPYC, Intel Xeon).", "r²SCAN+rVV10 force constants by finite differences in our DFT code (3 atoms): 103 s on 8 vCPUs (AMD EPYC)."]}